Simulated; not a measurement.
{"formula": "Rb2LiGeBr5", "space_group": "Cmc2_1", "property": "refractive index and optical absorption", "method": {"name": "r²SCAN+rVV10 by independent particles, moved to HSE06's gap, without excitons, local fields, phonons or spin–orbit coupling", "program": "dft", "known_error": "In our tests on 54 crystals with direct gaps over 1.2 eV, it missed the refractive index measured below the gap by 3% on average, while Abbe numbers were about a quarter too high, and absorption near the edge was often only half the measured."}, "notes": ["The onsets share the error of HSE06's gap. In our tests on 31 oxides and halides of Zn, Cd, Ga, In, Ge, Sn or Sb, HSE06's gap was nearly always narrower than the measured one, by 0.55 eV on average.", "Coordinates of k are in the reciprocal axes of the conventional cell.", "The remaining notes are on the crystal's structure and ground state.", "The gap of a halide in r²SCAN+rVV10 is typically 25 to 35% too narrow, by our tests."], "structure": {"cell": {"a": 4.297, "b": 19.478, "c": 13.543}, "sites": [["Rb", "4a", 0, 0.1026, 0], ["Rb", "4a", 0, 0.1283, 0.3843], ["Li", "4a", 0, 0.4362, 0.2302], ["Ge", "4a", 0, 0.2133, 0.6672], ["Br", "4a", 0, 0.0588, 0.634], ["Br", "4a", 0, 0.2775, 0.0301], ["Br", "4a", 0, 0.3071, 0.3076], ["Br", "4a", 0, 0.3461, 0.6878], ["Br", "4a", 0, 0.4994, 0.3853]], "relaxed_in": "r²SCAN+rVV10", "starting_structure": "a calculated one from the Alexandria database"}, "values": {"refractive_index_at_long_wavelengths": 1.91, "electronic_permittivity": 3.65, "refractive_index_at_589_nm": 1.98, "refractive_index_at_589_nm_by_polarisation": {"along a": 2.02, "along b": 1.98, "along c": 1.95}, "birefringence_at_long_wavelengths": 0.061, "birefringence_at_589_nm": 0.071, "abbe_number": 17, "onset_of_direct_absorption_at_1_per_μm_eV": 3.57, "onset_above_band_gap_eV": 0.32, "onset_of_direct_absorption_at_10_per_μm_eV": 4.36, "direct_absorption_at_589_nm_per_μm": 0, "efficiency_of_an_ideal_solar_cell_0.5_μm_thick_by_direct_absorption_percent": 0.9}, "ground_state": {"method": "r²SCAN+rVV10", "program": "dft", "energy_above_hull_meV_per_atom": 26, "magnetic_order": "none"}, "notes_on_the_results": {"notes": ["Every transition is moved up by 0.58 eV, which makes the least direct gap 3.53 eV, as in HSE06. The band gap in HSE06 is 3.24 eV, and without phonons nothing is absorbed between the two.", "The transition across r²SCAN+rVV10's least direct gap, at the zone-boundary point k = (0, 1, 0), is weak: its Kane energy 2|p|²/m is 0.60 eV, as a mean over polarisations (0.00 along a, 0.00 along b and 1.8 along c). The first transition at that point whose mean Kane energy is 1 eV or more lies 1.21 eV higher.", "Some polarisation reaches 1 per μm at 3.53 eV, and at 4.11 eV all of them do, a spread of 0.58 eV. By axis, it is first reached at 3.91 eV along a, 4.11 eV along b and 3.53 eV along c.", "Up to 11 eV, the mean ε₂, smoothed by 0.1 eV, has peaks of 6.1 at 5.1 eV, 5.0 at 6.2 eV and 4.0 at 9.2 eV."]}, "run_times": {"this_property": ["HSE06 single point with band energies (18 atoms, 20 k-points, bands at 4 k-points): 26 s on 32 vCPUs (Intel Xeon).", "r²SCAN+rVV10 single point with independent-particle optics (18 atoms, 40 k-points, 20-point k-mesh for the optics, 169 bands, k·p interpolation between the k-points): 2.7 min on 4 vCPUs (Intel Xeon).", "r²SCAN+rVV10 single point with independent-particle optics (18 atoms, 40 k-points, 1 k-point for the optics, 41 empty bands): 97 s on 4 vCPUs (Intel Xeon).", "Together these used 31 vCPU-minutes."]}}